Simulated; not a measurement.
{"material": "Nb(110) on Ti₂N(110) (anti-rutile structure)", "family": "metal films on conducting carbides and nitrides", "design": {"metal": "Nb(110)", "substrate": "Ti2N(110)"}, "interface": "Nb(110) on Ti₂N(110) (anti-rutile structure)", "metal_structure": "bcc", "model": "A clean film on a clean face, at 0 K. It is strained to a common cell with at least six of its atoms to a layer, and never to a smaller one or a multiple of that, even where the two lattices match, so it usually meets the face at many different sites. The work of adhesion is the work to part them, or twice the metal's surface energy if that is less. The contact angle follows from it by the Young–Dupré equation.", "method": "r²SCAN+rVV10 with PAW at 450 eV, in the DFT code. The learned potential PET-MAD searched for the face's reconstruction and the film's placing, and DFT relaxed the lowest that it found, with the ceramic's lower half held and the film's outer layers rigid. There is no dipole correction. Each material's crystal and surface energy, and an insulator's band edges, were calculated once beforehand, and aren't among this design's timed runs.", "check_against_measurements": {"summary": "The work of adhesion was compared with published wetting, mostly read at second hand (Samsonov 1980, Xiao 1996, Nicholas 1998, Frage 2002, and others). Nearly all is of liquid drops, whose works were divided by 0.78, the median ratio of the liquids' measured tensions to the calculated surface energies. Only six pairs on these crystals were scored, too few for a verdict. Changes between Ag, Cu, Co and Ni on TiN were 0.89 J/m² off, against 1.68 for predicting none. The one change of substrate was 2.7 J/m² off, against a single doubtful angle for Co on ZrN, so the least change is supported only for a change of metal. On TiN and TiC, Ag, Cu, Co and Sn came out 0.5 to 1.2 J/m² too high. Pairs that reacted in the laboratory or were disputed were left out, though some are allowed here, such as Co on TiC. The angle was not scored, and the height is unchecked. Those six are all on the rock salt structure. Two that were found later, Cu on Mo₂C and Ag on Ti₂SnC, were missed by 0.1 and 0.2 J/m². The second was calculated to wet fully, so its value is just twice silver's surface energy. The other structures are unchecked, as are films of Sb, Bi and compounds.", "properties": {"work of adhesion": {"bar": "missed, with an error in a change of 1.30 J/m² where at most 0.45 was allowed, on 4 independent changes where 8 were needed", "least_change_taken_as_resolved": "1.5 J/m²"}}}, "work_of_adhesion_J_per_m2": 3.7, "work_to_part_J_per_m2": 3.7, "work_to_part_before_sides_relax_J_per_m2": 4.83, "work_to_part_by_PET_MAD_J_per_m2": 3.24, "given_back_as_sides_relax_J_per_m2": {"film": 1.03, "ceramic": 0.1}, "contact_angle_degrees": 60, "metal_surface_energy_J_per_m2": 2.48, "ceramic_surface_energy_mean_of_both_faces_J_per_m2": 2.87, "first_layer_above_highest_ceramic_atom_angstrom": 1.65, "first_layer_to_nearest_ceramic_atom": {"Nb–Ti": {"least_angstrom": 2.62, "mean_angstrom": 2.75, "film_atoms": 11, "film_atoms_near_the_least": 10, "near_means_within_angstrom": 0.35}, "Nb–N": {"least_angstrom": 2.22, "mean_angstrom": 3.19, "film_atoms": 11, "film_atoms_near_the_least": 3, "near_means_within_angstrom": 0.35}}, "in_the_top_angstrom_of_a_cell_of_the_bare_face": "1 Ti", "area_angstrom2": 84.1, "film_principal_strains": [0.0307, -0.0341], "angle_as_laid_between_film_shortest_in_plane_bond_and_face_shortest_repeat_degrees": 40.9, "k_mesh": [4, 2, 1], "crystals": ["Ti₂N is indexed in P42/mnm, with a = 4.925 Å, c = 3.019 Å, as DFT relaxed it. It started from the Crystallography Open Database's entry 1100031, which PET-MAD relaxed first."], "structure_relaxed_by_PET_MAD": {"cell_angstrom": [[-6.965, 0.0, 0.0], [0.0, -12.074, 0.0], [0.0, 0.0, 29.481]], "elements": ["Ti", "Ti", "Ti", "Ti", "N", "N", "N", "N", "Ti", "Ti", "Ti", "Ti", "Ti", "Ti", "Ti", "Ti", "N", "N", "N", "N", "Ti", "Ti", "Ti", "Ti", "Ti", "Ti", "Ti", "Ti", "Ti", "Ti", "Ti", "Ti", "Ti", "Ti", "Ti", "Ti", "N", "N", "N", "N", "N", "N", "N", "N", "Ti", "Ti", "Ti", "Ti", "Ti", "Ti", "Ti", "Ti", "N", "N", "N", "N", "Ti", "Ti", "Ti", "Ti", "Ti", "Ti", "Ti", "Ti", "N", "N", "N", "N", "Ti", "Ti", "Ti", "Ti", "Nb", "Nb", "Nb", "Nb", "Nb", "Nb", "Nb", "Nb", "Nb", "Nb", "Nb", "Nb", "Nb", "Nb", "Nb", "Nb", "Nb", "Nb", "Nb", "Nb", "Nb", "Nb", "Nb", "Nb", "Nb", "Nb", "Nb", "Nb", "Nb", "Nb", "Nb", "Nb", "Nb", "Nb", "Nb", "Nb", "Nb", "Nb", "Nb", "Nb", "Nb", "Nb", "Nb", "Nb"], "positions_angstrom": [[-3.482, -9.058, 5.5], [-3.482, -6.04, 5.5], [-3.482, -3.021, 5.5], [-3.482, -0.002, 5.5], [-3.484, -7.548, 6.791], [-3.484, -4.53, 6.791], [-3.484, -1.511, 6.791], [-3.484, -10.567, 6.791], [-5.59, -7.548, 6.793], [-5.59, -4.53, 6.793], [-5.59, -1.511, 6.793], [-5.59, -10.567, 6.793], [-1.378, -7.548, 6.791], [-1.378, -4.53, 6.791], [-1.378, -1.511, 6.791], [-1.378, -10.567, 6.791], [-0.001, -9.058, 6.722], [-0.001, -6.039, 6.722], [-0.001, -3.02, 6.722], [-0.001, -0.002, 6.722], [-3.483, -9.057, 8.202], [-3.483, -6.038, 8.202], [-3.483, -3.02, 8.202], [-3.483, -0.001, 8.202], [-0.001, -9.056, 8.864], [-0.001, -6.037, 8.864], [-0.001, -3.019, 8.864], [-0.001, -0.0, 8.864], [-2.067, -7.546, 10.272], [-2.067, -4.528, 10.272], [-2.067, -1.509, 10.272], [-2.067, -10.565, 10.272], [-4.898, -7.546, 10.272], [-4.898, -4.528, 10.272], [-4.898, -1.509, 10.272], [-4.898, -10.565, 10.272], [0.0, -7.546, 10.272], [0.0, -4.528, 10.272], [0.0, -1.509, 10.272], [0.0, -10.565, 10.272], [-3.482, -9.056, 10.272], [-3.482, -6.037, 10.272], [-3.482, -3.019, 10.272], [-3.482, 0.0, 10.272], [0.002, -9.055, 11.65], [-0.007, -6.03, 11.729], [0.002, -3.018, 11.751], [0.01, -0.006, 11.728], [-3.481, -9.056, 12.312], [-3.497, -6.047, 12.318], [-3.483, -3.02, 12.324], [-3.467, 0.007, 12.318], [-3.498, -7.552, 13.716], [-3.5, -4.534, 13.707], [-3.468, -1.504, 13.707], [-3.47, -10.56, 13.714], [-5.592, -7.55, 13.818], [-5.598, -4.573, 13.889], [-5.562, -1.516, 13.82], [-5.565, -10.494, 13.823], [-1.4, -7.618, 13.829], [-1.404, -4.522, 13.821], [-1.369, -1.463, 13.891], [-1.372, -10.56, 13.82], [0.001, -9.055, 13.664], [-0.047, -6.069, 13.902], [-0.002, -3.019, 13.943], [0.046, 0.033, 13.904], [-3.485, -9.056, 15.07], [-3.412, -6.026, 15.07], [-3.483, -3.018, 15.09], [-3.554, -0.008, 15.07], [-0.004, -3.019, 16.176], [-2.37, -4.227, 17.14], [-0.417, -6.216, 16.164], [-5.051, -5.077, 16.982], [-2.973, -7.444, 17.253], [-1.283, -9.716, 16.763], [-5.704, -8.411, 16.754], [-4.006, -10.674, 17.249], [-1.925, -13.042, 16.987], [-6.561, -11.897, 16.165], [-4.604, -1.814, 17.138], [0.264, -1.367, 19.161], [-2.209, -2.484, 19.334], [-0.28, -4.681, 19.162], [-4.776, -3.56, 19.329], [-2.84, -5.771, 19.375], [-0.875, -7.962, 19.202], [-5.397, -6.865, 19.246], [-3.492, -9.06, 19.337], [-1.588, -11.257, 19.252], [-6.108, -10.157, 19.201], [-4.146, -12.348, 19.374], [-0.01, -3.024, 21.651], [-2.543, -4.121, 21.651], [-0.644, -6.317, 21.651], [-5.076, -5.219, 21.651], [-3.176, -7.414, 21.651], [-1.277, -9.61, 21.651], [-5.709, -8.512, 21.651], [-3.809, -10.707, 21.651], [-1.91, -12.903, 21.651], [-6.342, -11.805, 21.651], [-4.442, -1.926, 21.651], [0.306, -1.377, 23.981], [-2.226, -2.475, 23.981], [-0.327, -4.67, 23.981], [-4.759, -3.573, 23.981], [-2.86, -5.768, 23.981], [-0.96, -7.963, 23.981], [-5.392, -6.866, 23.981], [-3.493, -9.061, 23.981], [-1.593, -11.256, 23.981], [-6.026, -10.159, 23.981], [-4.126, -12.354, 23.981]]}, "structure_relaxed_by_DFT": {"cell_angstrom": [[-6.965, 0.0, 0.0], [0.0, -12.074, 0.0], [0.0, 0.0, 29.481]], "elements": ["Ti", "Ti", "Ti", "Ti", "N", "N", "N", "N", "Ti", "Ti", "Ti", "Ti", "Ti", "Ti", "Ti", "Ti", "N", "N", "N", "N", "Ti", "Ti", "Ti", "Ti", "Ti", "Ti", "Ti", "Ti", "Ti", "Ti", "Ti", "Ti", "Ti", "Ti", "Ti", "Ti", "N", "N", "N", "N", "N", "N", "N", "N", "Ti", "Ti", "Ti", "Ti", "Ti", "Ti", "Ti", "Ti", "N", "N", "N", "N", "Ti", "Ti", "Ti", "Ti", "Ti", "Ti", "Ti", "Ti", "N", "N", "N", "N", "Ti", "Ti", "Ti", "Ti", "Nb", "Nb", "Nb", "Nb", "Nb", "Nb", "Nb", "Nb", "Nb", "Nb", "Nb", "Nb", "Nb", "Nb", "Nb", "Nb", "Nb", "Nb", "Nb", "Nb", "Nb", "Nb", "Nb", "Nb", "Nb", "Nb", "Nb", "Nb", "Nb", "Nb", "Nb", "Nb", "Nb", "Nb", "Nb", "Nb", "Nb", "Nb", "Nb", "Nb", "Nb", "Nb", "Nb", "Nb"], "positions_angstrom": [[-3.482, -9.058, 5.5], [-3.482, -6.04, 5.5], [-3.482, -3.021, 5.5], [-3.482, -0.002, 5.5], [-3.484, -7.548, 6.791], [-3.484, -4.53, 6.791], [-3.484, -1.511, 6.791], [-3.484, -10.567, 6.791], [-5.59, -7.548, 6.793], [-5.59, -4.53, 6.793], [-5.59, -1.511, 6.793], [-5.59, -10.567, 6.793], [-1.378, -7.548, 6.791], [-1.378, -4.53, 6.791], [-1.378, -1.511, 6.791], [-1.378, -10.567, 6.791], [-0.001, -9.058, 6.722], [-0.001, -6.039, 6.722], [-0.001, -3.02, 6.722], [-0.001, -0.002, 6.722], [-3.483, -9.057, 8.202], [-3.483, -6.038, 8.202], [-3.483, -3.02, 8.202], [-3.483, -0.001, 8.202], [-0.001, -9.056, 8.864], [-0.001, -6.037, 8.864], [-0.001, -3.019, 8.864], [-0.001, -0.0, 8.864], [-2.067, -7.546, 10.272], [-2.067, -4.528, 10.272], [-2.067, -1.509, 10.272], [-2.067, -10.565, 10.272], [-4.898, -7.546, 10.272], [-4.898, -4.528, 10.272], [-4.898, -1.509, 10.272], [-4.898, -10.565, 10.272], [0.0, -7.546, 10.272], [0.0, -4.528, 10.272], [0.0, -1.509, 10.272], [0.0, -10.565, 10.272], [-3.482, -9.056, 10.272], [-3.482, -6.037, 10.272], [-3.482, -3.019, 10.272], [-3.482, 0.0, 10.272], [-0.0, -9.056, 11.638], [-0.008, -6.028, 11.724], [-0.0, -3.019, 11.739], [0.007, -0.01, 11.724], [-3.484, -9.057, 12.316], [-3.491, -6.036, 12.324], [-3.484, -3.019, 12.336], [-3.478, -0.003, 12.324], [-3.493, -7.555, 13.686], [-3.499, -4.536, 13.702], [-3.469, -1.503, 13.702], [-3.475, -10.558, 13.687], [-5.6, -7.55, 13.813], [-5.603, -4.566, 13.875], [-5.562, -1.514, 13.803], [-5.571, -10.492, 13.82], [-1.397, -7.622, 13.818], [-1.407, -4.526, 13.799], [-1.366, -1.474, 13.872], [-1.369, -10.564, 13.811], [-0.001, -9.057, 13.672], [-0.043, -6.066, 13.872], [-0.002, -3.02, 13.897], [0.039, 0.027, 13.874], [-3.484, -9.056, 15.061], [-3.401, -6.033, 15.066], [-3.482, -3.019, 15.098], [-3.566, -0.006, 15.066], [-0.006, -3.022, 16.117], [-2.375, -4.263, 17.126], [-0.35, -6.213, 16.101], [-5.028, -5.082, 16.931], [-2.932, -7.484, 17.207], [-1.291, -9.74, 16.715], [-5.686, -8.381, 16.713], [-4.045, -10.634, 17.205], [-1.948, -13.037, 16.934], [-6.626, -11.903, 16.103], [-4.604, -1.782, 17.121], [0.245, -1.357, 19.083], [-2.226, -2.498, 19.254], [-0.259, -4.689, 19.083], [-4.756, -3.547, 19.254], [-2.842, -5.792, 19.306], [-0.855, -7.972, 19.136], [-5.392, -6.854, 19.175], [-3.49, -9.06, 19.286], [-1.59, -11.266, 19.176], [-6.125, -10.148, 19.136], [-4.141, -12.328, 19.304], [-0.009, -3.023, 21.54], [-2.541, -4.12, 21.54], [-0.642, -6.316, 21.54], [-5.074, -5.218, 21.54], [-3.175, -7.414, 21.54], [-1.275, -9.609, 21.54], [-5.707, -8.511, 21.54], [-3.808, -10.706, 21.54], [-1.908, -12.902, 21.54], [-6.34, -11.804, 21.54], [-4.441, -1.925, 21.54], [0.308, -1.376, 23.871], [-2.225, -2.474, 23.871], [-0.325, -4.669, 23.871], [-4.758, -3.572, 23.871], [-2.858, -5.767, 23.871], [-0.958, -7.962, 23.871], [-5.391, -6.865, 23.871], [-3.491, -9.06, 23.871], [-1.592, -11.255, 23.871], [-6.024, -10.158, 23.871], [-4.124, -12.353, 23.871]]}, "run_times": ["search of a film's placings with PET-MAD (116 atoms): 65 s on 16 vCPUs (AMD EPYC).", "r²SCAN+rVV10 relaxation of a slab, 5 runs (44 to 116 atoms): 27 to 431 s each on 16 vCPUs (AMD EPYC)."]}